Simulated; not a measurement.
{"material": "P4/nmm BiOCl(001) on P-6m2 WC(10-10)", "what": "A dielectric film's permittivity, and the inverse capacitance of its ideal interface, calculated in r²SCAN+rVV10", "check_against_measurements": "The interface capacitance from this method failed its check against measurements, so it is only an ideal, abrupt interface's and shouldn't be taken for a real device's. On six measured capacitors it did worse than guessing, being about 60 m²/F too low for two of amorphous Al₂O₃, for which sapphire stood in, and from 7 too low to 9 too high for the others. The permittivities were far better than guessing, but also missed the bars that were set beforehand: the static one through a few crystals with soft modes, and the electronic one narrowly.", "cell": {"method": "Both lattices are from r²SCAN+rVV10 in VASP, and the electrode is strained to fit the film. This is the pair's smallest fit, whose faces needn't be those that would grow. The learned potential PET-MAD, with D3's dispersion, relaxed 32 placings and chose the endings and how the two lie. r²SCAN+rVV10 in our DFT code then relaxed the stack to 0.01 eV/Å, within any symmetry that it nearly had, and with the electrode's last 3 Å held where that potential left it. The DFT runs have no spin. It wasn't searched for unstable modes, and nothing tests whether the two would react.", "film": {"bulk_lattice_lengths_A": [3.893, 3.893, 7.352], "atoms": 150, "thickness_between_outer_atoms_A": 34.6, "plane_at_the_interface_before_relaxing": "5 Cl"}, "electrode": {"bulk_lattice_lengths_A": [2.905, 2.905, 2.833], "atoms": 72, "thickness_between_outer_atoms_A": 8.1, "plane_at_the_interface_before_relaxing": "9 C", "strain_in_the_plane": "+2.4% and −0.1%"}, "shortest_distance_across": "3.25 Å, from the electrode's C to the film's Cl"}, "definitions": "The permittivity is along the film's normal. For a film of thickness t, 1/C per area is t/(ε ε₀) plus this one interface's inverse capacitance, and a capacitor's other interface adds its own. t counts from where the film would begin if all its atoms had the density of its middle, and each Å by which that plane is moved into the film adds 11.29/ε m²/F. A negative value only means that the film acts thinner than t. The added oxide thickness is the same quantity in Å of SiO₂. The electrode's imperfect screening is included. A small part of that, the Fermi level's rise within its bands, was worked out from its levels outside the program. Here t counts from 1.96 Å above the electrode's highest atom. Our DFT code's own output counts t from the input's dielectric_boundary, midway between the two sides, and lacks that small part, so it prints another value.", "with_relaxed_ions": {"method": "r²SCAN+rVV10, on 3×3 k-points with 0.15 eV of Gaussian smearing. A charged sheet over the film draws in 3×10¹² holes per cm², and the values come from a straight line through the potential's change in the film. The ions relax in its field, at 0 K, with the film free along its normal and in shear but clamped in its plane. Constant forces cancel those that the first relaxation left. Electrons were tried first, with frozen ions, and gave no value.", "program": "Our DFT code (PAW, 500 eV)", "known_error": "The permittivity was a median of 4% from measurements at room temperature, on 39 crystals, but four of the five measured above 30 came out 18 to 110% too high. The inverse capacitance failed its check, and in trials on about 40 stacks a thicker film, a tighter relaxation or an electrode's finer k-mesh moved it by up to 0.8 m²/F, but for one that then fell into another structure.", "errors_from_the_lines_bend_and_any_leak_alone": {"permittivity": 0.03, "inverse_capacitance_m2_per_F": 0.05}, "static_permittivity": 11.8, "inverse_interface_capacitance_m2_per_F": 6.9, "added_oxide_thickness_A": 2.4}, "with_frozen_ions": {"method": "r²SCAN+rVV10, on 3×3 k-points with 0.15 eV of Gaussian smearing. A charged sheet over the film draws in 3×10¹² holes per cm², and the values come from a straight line through the potential's change in the film. The ions are frozen. Electrons were tried first, with frozen ions, and gave no value.", "program": "Our DFT code (PAW, 500 eV)", "known_error": "The permittivity was 5% too high on average, against 36 measured crystals. This inverse capacitance wasn't compared with measurements. A k-mesh twice as fine moved it by up to 0.3 m²/F on ten electrodes. VASP repeated it within 0.5 on five of the six stacks that had a value in both codes.", "errors_from_the_lines_bend_and_any_leak_alone": {"permittivity": 0.005, "inverse_capacitance_m2_per_F": 0.05}, "electronic_permittivity": 4.77, "inverse_interface_capacitance_m2_per_F": 6.7, "added_oxide_thickness_A": 2.3}, "bulk_crystal": {"method": "The dielectric response of the film's bulk crystal in r²SCAN+rVV10, along the film's normal, at 0 K and in a fixed cell", "program": "our DFT code", "known_error": "Against measurements, the electronic value was 5% too high on average (41 crystals). The static one was a median of 5% off (43), but up to 60% too high where a mode is soft, and over three times too high in rutile.", "pressure_at_this_lattice_GPa": -0.1, "static_permittivity": 11.8, "electronic_permittivity": 4.77}, "structure": {"about": "As relaxed above. The first 150 atoms are the film's.", "cell_in_the_plane_A": [[3.893, 7.786], [-7.786, 3.893]], "symbols": "Cl Bi O O Bi Cl Cl Bi O O Bi Cl Cl Bi O O Bi Cl Cl Bi O O Bi Cl Cl Bi O O Bi Cl Cl Bi O O Bi Cl Cl Bi O O Bi Cl Cl Bi O O Bi Cl Cl Bi O O Bi Cl Cl Bi O O Bi Cl Cl Bi O O Bi Cl Cl Bi O O Bi Cl Cl Bi O O Bi Cl Cl Bi O O Bi Cl Cl Bi O O Bi Cl Cl Bi O O Bi Cl Cl Bi O O Bi Cl Cl Bi O O Bi Cl Cl Bi O O Bi Cl Cl Bi O O Bi Cl Cl Bi O O Bi Cl Cl Bi O O Bi Cl Cl Bi O O Bi Cl Cl Bi O O Bi Cl Cl Bi O O Bi Cl W C W C W C W C W C W C W C W C W C W C W C W C W C W C W C W C W C W C W C W C W C W C W C W C W C W C W C W C W C W C W C W C W C W C W C W C", "positions_A": "-1.95 3.89 51.71; -3.89 5.84 50.35; -3.89 3.89 49.10; -1.95 5.84 49.10; -1.95 3.89 47.85; -3.89 5.84 46.52; -1.95 3.89 44.32; -3.89 5.84 42.99; -3.89 3.89 41.74; -1.95 5.84 41.74; -1.95 3.89 40.49; -3.89 5.84 39.16; -1.95 3.89 36.97; -3.89 5.84 35.64; -3.89 3.89 34.39; -1.95 5.84 34.39; -1.95 3.89 33.14; -3.89 5.84 31.81; -1.95 3.89 29.62; -3.89 5.84 28.29; -3.89 3.89 27.04; -1.95 5.84 27.04; -1.95 3.89 25.79; -3.89 5.84 24.46; -1.95 3.89 22.28; -3.90 5.84 20.95; -3.90 3.89 19.70; -1.95 5.84 19.70; -1.95 3.89 18.44; -3.88 5.84 17.12; -1.95 7.78 51.71; -3.89 9.73 50.35; -3.89 7.78 49.10; -1.95 9.73 49.10; -1.95 7.78 47.85; -3.89 9.73 46.52; -1.95 7.78 44.32; -3.89 9.73 42.99; -3.89 7.78 41.74; -1.95 9.73 41.74; -1.95 7.78 40.49; -3.89 9.73 39.16; -1.95 7.78 36.97; -3.89 9.73 35.64; -3.89 7.78 34.39; -1.95 9.73 34.39; -1.95 7.78 33.14; -3.89 9.73 31.81; -1.95 7.78 29.62; -3.89 9.73 28.29; -3.89 7.78 27.04; -1.95 9.73 27.04; -1.95 7.78 25.79; -3.89 9.73 24.46; -1.95 7.78 22.28; -3.89 9.73 20.95; -3.89 7.79 19.70; -1.95 9.73 19.70; -1.95 7.78 18.45; -3.89 9.73 17.09; -5.84 3.89 51.71; 0.00 1.94 50.35; 0.00 0.00 49.10; -5.84 5.84 49.10; -5.84 3.89 47.85; 0.00 1.94 46.52; -5.84 3.89 44.32; 0.00 1.94 42.99; 0.00 0.00 41.74; -5.84 5.84 41.74; -5.84 3.89 40.49; 0.00 1.94 39.16; -5.84 3.89 36.97; 0.00 1.94 35.64; 0.00 0.00 34.39; -5.84 5.84 34.39; -5.84 3.89 33.14; 0.00 1.94 31.81; -5.84 3.89 29.62; 0.00 1.94 28.29; 0.00 0.00 27.04; -5.84 5.84 27.04; -5.84 3.89 25.79; 0.00 1.94 24.46; -5.84 3.89 22.28; 0.00 1.94 20.95; 3.89 7.78 19.70; -5.84 5.84 19.70; -5.84 3.89 18.45; -0.01 1.94 17.12; 1.94 3.89 51.71; 0.00 5.84 50.35; 0.00 3.89 49.10; 1.94 5.84 49.10; 1.94 3.89 47.85; 0.00 5.84 46.52; 1.94 3.89 44.32; 0.00 5.84 42.99; 0.00 3.89 41.74; 1.94 5.84 41.74; 1.94 3.89 40.49; 0.00 5.84 39.16; 1.94 3.89 36.97; 0.00 5.84 35.64; 0.00 3.89 34.39; 1.94 5.84 34.39; 1.94 3.89 33.14; 0.00 5.84 31.81; 1.94 3.89 29.62; 0.00 5.84 28.29; 0.00 3.89 27.04; 1.94 5.84 27.04; 1.94 3.89 25.79; 0.00 5.84 24.46; 1.95 3.89 22.28; 0.00 5.84 20.95; 0.00 3.89 19.70; 1.95 5.84 19.70; 1.94 3.89 18.45; 0.00 5.82 17.12; 1.94 7.78 51.71; 0.00 9.73 50.35; 0.00 7.78 49.10; -1.95 1.94 49.10; 1.94 7.78 47.85; 0.00 9.73 46.52; 1.94 7.78 44.32; 0.00 9.73 42.99; 0.00 7.78 41.74; -1.95 1.94 41.74; 1.94 7.78 40.49; 0.00 9.73 39.16; 1.94 7.78 36.97; 0.00 9.73 35.64; 0.00 7.78 34.39; -1.95 1.94 34.39; 1.94 7.78 33.14; 0.00 9.73 31.81; 1.94 7.78 29.62; 0.00 9.73 28.29; 0.00 7.78 27.04; -1.95 1.94 27.04; 1.94 7.78 25.79; 0.00 9.73 24.46; 1.94 7.78 22.28; -3.89 1.94 20.95; 0.00 7.78 19.70; -1.95 1.94 19.70; 1.95 7.78 18.45; -3.90 1.95 17.12; -3.25 11.03 6.00; -2.60 9.08 6.70; -3.89 9.73 8.40; -1.95 10.38 9.24; -3.25 11.03 10.91; -2.60 9.08 11.73; -3.89 9.73 13.45; -1.94 10.38 14.03; -5.84 5.84 6.00; -5.19 3.89 6.70; -6.49 4.54 8.40; -4.54 5.19 9.24; -5.84 5.84 10.91; -5.19 3.89 11.72; -6.49 4.53 13.44; -4.55 5.18 14.01; -4.54 8.43 6.00; -3.89 6.49 6.70; -5.19 7.13 8.40; -3.25 7.78 9.24; -4.54 8.43 10.91; -3.89 6.48 11.73; -5.19 7.14 13.44; -3.24 7.78 14.03; -0.65 9.73 6.00; 0.00 7.78 6.70; -1.30 8.43 8.40; 0.65 9.08 9.24; -0.65 9.73 10.91; 0.00 7.78 11.72; -1.30 8.43 13.44; 0.65 9.07 14.01; -3.25 4.54 6.00; -2.60 2.59 6.70; -3.89 3.24 8.40; -1.95 3.89 9.24; -3.25 4.54 10.91; -2.60 2.59 11.73; -3.89 3.24 13.44; -1.95 3.89 14.06; -1.95 7.13 6.00; -1.30 5.19 6.70; -2.60 5.84 8.40; -0.65 6.48 9.24; -1.95 7.13 10.91; -1.30 5.19 11.73; -2.60 5.83 13.44; -0.65 6.49 14.01; 1.94 8.43 6.00; 2.59 6.49 6.70; 1.30 7.13 8.40; 3.24 7.78 9.24; 1.95 8.43 10.91; 2.60 6.48 11.73; 1.30 7.13 13.44; 3.24 7.79 14.03; -0.65 3.24 6.00; 0.00 1.29 6.70; -1.30 1.94 8.40; 0.65 2.59 9.24; -0.65 3.24 10.91; 0.00 1.29 11.73; -1.30 1.95 13.44; 0.66 2.60 14.01; 0.65 5.84 6.00; 1.30 3.89 6.70; 0.00 4.54 8.40; 1.94 5.19 9.24; 0.65 5.84 10.91; 1.30 3.89 11.72; 0.00 4.54 13.44; 1.94 5.18 14.03"}, "run_times": ["structure search with the learned potential PET-MAD and D3 (222 atoms): 579 s on 16 vCPUs (AMD EPYC).", "r²SCAN+rVV10 relaxation of the stack in our DFT code (222 atoms): 392 s on 32 vCPUs (AMD EPYC).", "r²SCAN+rVV10 gating of the stack with frozen ions in our DFT code, 2 runs (222 atoms): 579 to 642 s each on 32 vCPUs (AMD EPYC).", "r²SCAN+rVV10 gating of the stack with relaxed ions in our DFT code (222 atoms): 1,505 s on 60 vCPUs (Intel Xeon).", "r²SCAN+rVV10 dielectric response of the bulk crystal in our DFT code (6 atoms): 39 s on 16 vCPUs (AMD EPYC)."]}